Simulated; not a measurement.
{"formula": "Zn2MoO4(SeO3)", "space_group": "P2_1", "property": "relaxed structure and ground state", "method": {"name": "PBE0", "program": "dft", "in_general": "The crystal is relaxed with density functional theory in a plane-wave PAW code, using PBE0, a hybrid functional with a quarter of exact exchange, with spin. DFT starts from a learned potential's guess (PET-MAD or PET-OMat) where that lies near the starting structure, and from the starting structure too where the guess goes far. A few collinear magnetic orders are tried wherever a moment survives, and the relaxation keeps the starting symmetry unless such an order lowers it. All this is at 0 K, for perfectly ordered crystals, without zero-point energy, spin–orbit coupling, a Hubbard U or long-range dispersion forces. Here r²SCAN relaxes each crystal first and searches its magnetic orders. PBE0 then relaxes it again on a coarser k-mesh, and its energy is corrected to the usual mesh by the change that r²SCAN shows between the two. In HSE06, where we tested it, that leaves an error of about 2 meV per atom in an insulator, and up to 20 in a metal. Where both functionals give a crystal no moments and a gap of over 0.15 eV, and r²SCAN shows that the coarser mesh displaces its structure, that is corrected in the same way."}, "structure": {"cell": {"a": 5.144, "b": 8.505, "c": 7.323, "beta": 99.19}, "sites": [["Zn", "2a", 0.041, 0, 0.2735], ["Zn", "2a", 0.434, 0.1727, 0.9742], ["Mo", "2a", 0.4225, 0.6644, 0.4824], ["Se", "2a", 0.0367, 0.8734, 0.8917], ["O", "2a", 0.1633, 0.3388, 0.9469], ["O", "2a", 0.2088, 0.703, 0.8898], ["O", "2a", 0.2101, 0.5241, 0.5523], ["O", "2a", 0.2592, 0.8433, 0.4445], ["O", "2a", 0.2498, 0.9814, 0.0456], ["O", "2a", 0.2988, 0.1832, 0.3433], ["O", "2a", 0.4851, 0.1051, 0.728]], "relaxed_in": "PBE0", "starting_structure": "a measured one from the Crystallography Open Database", "before_relaxation": {"space_group": "P2_1", "cell": {"a": 5.181, "b": 8.324, "c": 7.154, "beta": 98.41}, "sites": [["Zn", "2a", 0.0326, 0, 0.2727], ["Zn", "2a", 0.4387, 0.1808, 0.9939], ["Mo", "2a", 0.4259, 0.6681, 0.4849], ["Se", "2a", 0.0429, 0.8792, 0.8822], ["O", "2a", 0.1622, 0.3446, 0.9532], ["O", "2a", 0.2018, 0.6987, 0.8757], ["O", "2a", 0.2207, 0.5145, 0.5447], ["O", "2a", 0.2507, 0.8475, 0.4551], ["O", "2a", 0.2667, 0.9731, 0.0444], ["O", "2a", 0.304, 0.1872, 0.3297], ["O", "2a", 0.4735, 0.1173, 0.7305]]}}, "values": {"volume_Å3_per_atom": 14.37, "density_g_per_cm3": 4.39, "formation_energy_eV_per_atom": -1.522, "band_gap_eV": 6.14, "least_direct_gap_eV": 6.14, "magnetic_order": "none"}, "measured": ["Measured at 293 K: a = 5.181 Å, b = 8.324 Å, c = 7.154 Å and β = 98.41° (Nguyen et al., Inorganic Chemistry, 2011; COD 4325286). The relaxed volume is 3.6% larger. In the measured cell, the relaxed fractional coordinates put every atom within 0.15 Å of its measured place."], "notes_on_the_results": {"notes": ["Relaxed Zn₂MoO₄(SeO₃): space group P2_1, 22 atoms in the primitive cell, 14.37 Å³ per atom, 4.39 g/cm³", "Neighbours: Zn1 has 6 O at 1.97 to 2.36 Å [ZnO₆ octahedron, uneven bonds, angles 68 to 104°]. Zn2 has 4 O at 1.95 to 1.99 Å [ZnO₄ tetrahedron, angles 98 to 123°]. Mo has 4 O at 1.74 to 1.77 Å [MoO₄ tetrahedron]. Se has 3 O (1 at 1.70 and 2 at 1.71 Å) [SeO₃ trigonal pyramid]. O1 and O2 have 1 Se at 1.70 to 1.71 Å and 2 Zn (1 at 1.96 to 1.97 and 1 at 2.25 to 2.36 Å). O3, O4, O6 and O7 have 1 Mo at 1.74 to 1.77 Å and 1 Zn at 1.95 to 2.06 Å (Mo–O–Zn 122 to 151°). O5 has 1 Se at 1.71 Å and 2 Zn at 1.99 and 2.13 Å. The shortest Zn–Mo distance is 3.35 Å and Zn–Zn 3.53 Å.", "Formation energy: −1.522 eV per atom, from hcp Zn (space group P6_3/mmc), bcc Mo (space group Im-3m), trigonal Se (space group P3_121) and O₂ molecules.", "Magnetism: no moments.", "r²SCAN had relaxed the crystal to 13.91 Å³ per atom.", "Band gap (PBE0): 6.14 eV, direct, at Γ. On this structure r²SCAN's gap is 4.33 eV, and direct."]}, "run_times": {"this_calculation": ["The learned potential PET-MAD, first guess at the structure, which DFT may not use (22 atoms): 18 s on 4 vCPUs (AMD EPYC).", "r²SCAN single point, 2 runs (22 atoms): 7 s (12 k-points) and 33 s (36 k-points, spin-polarised) on 4 vCPUs (AMD EPYC).", "r²SCAN single point, 2 runs (22 atoms): 12 s (126 k-points) and 28 s (120 k-points) on 16 vCPUs.", "r²SCAN relaxation (22 atoms, 36 k-points, 6 steps): 14 s on 16 vCPUs (AMD EPYC).", "PBE0 relaxation (22 atoms, 12 k-points, 9 steps): 55 s on 16 vCPUs (AMD EPYC).", "r²SCAN single point with band energies (22 atoms, 36 k-points, bands at 94 k-points): 17 s on 16 vCPUs (AMD EPYC).", "r²SCAN single point with band energies (22 atoms, 36 k-points, bands at 5 k-points): 24 s on 4 vCPUs (AMD EPYC).", "PBE0 single point (22 atoms, 20 k-points): 21 s on 16 vCPUs (AMD EPYC).", "Together these used 45 vCPU-minutes."]}}